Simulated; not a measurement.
{"formula": "Sr2InTaO6", "space_group": "C2/m", "property": "point defect", "of": {"defect": "Ta vacancy"}, "method": {"name": "r²SCAN supercell at one k-point, searched from several starting structures in PBEsol, corrected for its size, and set against HSE06's band edges", "program": "VASP 6.6.1, with our DFT code for the band edges and the permittivity, and pydefect 0.10.1 for the correction", "known_error": "This sort of defect wasn't checked systematically, but donors' levels deeper than 0.1 eV were 0.4 eV from measured ones on average, and anion vacancies' 0.6 eV, and localised holes were up to 0.8 eV too deep; formation energies were 0.5 eV off for Schottky and Frenkel pairs, nearly all in halides, and a like calculation of neutral oxygen vacancies was 0.8 eV off."}, "notes": ["Charges from +3 to −5 were calculated, in a supercell of 60 atoms whose images lie 9.9 Å apart. There, at one mean-value k-point, away from Γ, VASP relaxed 78 defect structures with PBEsol, and then, with r²SCAN, the best at each charge that the defect held. A relaxation stops, often at its first step in the second functional, once it is predicted to gain under 4 meV more in the first or 8 meV in the second, and that gain is counted. One that runs out of steps may have up to 50 meV left. The size correction (after Kumagai and Oba) uses a static permittivity of 18 to 32 by axis.", "The remaining notes are on the crystal's structure and ground state.", "In a wide-gap oxide of Ti, V, Nb, Ta, Mo or W, the gap in r²SCAN is typically 0 to 15% below the measured edge of absorption, by our tests."], "caution": "Some of these results are doubtful; see the notes after them.", "values": {"host_band_gap_eV": 5.72, "stable_charges": [3, 2, 1, -1, -3, -4, -5], "further_charges_may_be_stable": true, "transition_levels": [{"charges": "+3/+2", "above_valence_band_eV": 1.19, "below_conduction_band_eV": 4.53}, {"charges": "+2/+1", "above_valence_band_eV": 1.56, "below_conduction_band_eV": 4.16}, {"charges": "+1/-1", "above_valence_band_eV": 1.57, "below_conduction_band_eV": 4.16}, {"charges": "-1/-3", "above_valence_band_eV": 2.2, "below_conduction_band_eV": 3.52}, {"charges": "-3/-4", "above_valence_band_eV": 2.24, "below_conduction_band_eV": 3.49}, {"charges": "-4/-5", "above_valence_band_eV": 2.41, "below_conduction_band_eV": 3.31, "kind": "hole localised at the defect"}], "formation_energy_with_fermi_level_at_valence_band_top_eV": {"+3": 2.85, "+2": 4.04, "+1": 5.6, "0": 7.21, "-1": 8.74, "-2": 11.0, "-3": 13.13, "-4": 15.37, "-5": 17.78}, "formation_energy_with_fermi_level_in_mid_gap_eV": 3.47, "growth_for_these_energies": {"favours_the_defect": "most", "chemical_potentials_from_elements_at_0_K_eV": {"Ta": -10.2}, "in_equilibrium_with": ["O₂ gas at 1000 K and 1 bar", "solid SrIn₂O₄ from the Materials Project", "solid SrO from the Materials Project"]}, "opposite_growth": {"chemical_potentials_from_elements_at_0_K_eV": {"Ta": -3.71}, "in_equilibrium_with": ["elemental In", "solid Sr₅Ta₄O₁₅ from the Materials Project"], "adds_to_formation_energy_eV": 6.49}, "unpaired_electrons": {"+3": 0, "+2": null, "+1": 0, "-1": 0, "-3": 0, "-4": 1, "-5": 0}, "capture_of_a_carrier": {"charge_before": -4, "captures": "electron", "zero_phonon_line_eV": 3.31, "relaxation_energy_eV": 1.06, "mean_phonon_energy_meV": 51, "huang_rhys_factor": null, "classical_barrier_to_nonradiative_capture_eV": 1.2, "emission_peak_if_radiative_eV": 2.25, "emission_width_at_300_K_eV": 0.63}}, "structure": {"cell": {"a": 9.923, "b": 5.746, "c": 5.785, "beta": 125.39}, "sites": [["Sr", "4i", 0.2495, 0, 0.7412], ["In", "2a", 0, 0, 0], ["Ta", "2d", 0, 0.5, 0.5], ["O", "4i", 0.261, 0, 0.1848], ["O", "8j", 0.0415, 0.2585, 0.3029]], "relaxed_in": "r²SCAN", "starting_structure": "a calculated one from the Materials Project"}, "ground_state": {"method": "r²SCAN", "program": "our DFT code", "energy_above_hull_meV_per_atom": 0, "magnetic_order": "none"}, "notes_on_the_results": {"notes": ["Aligned by the mean electrostatic potential, HSE06's valence-band top lies 0.75 eV below r²SCAN's, and its conduction-band bottom 0.30 eV above r²SCAN's, whose gap is 4.67 eV with the supercell's settings. These values leave out spin–orbit coupling, which narrows the ground state's gap by 0.02 eV. Unless it is said below, a deep level stays put while those edges move, so its depth changes by that edge's shift.", "The level (+1/−1) takes more than one electron at once, but there the charge 0 lies 0.04 eV higher, so near that a negative U isn't shown. The level (−1/−3) takes more than one electron at once, but there the charge −2 lies 0.07 eV higher, so near that a negative U isn't shown. At the level (−4/−5) the hole is localised on a single O (one with 1 In and 4 Sr neighbours). Its energy is taken from the orbital that it empties, in the distorted cell with that orbital filled, since r²SCAN would spread it out, and moves with the valence-band top from r²SCAN to HSE06.", "At a charge of −5, its 6 nearest O (at first 1.99 Å away) move about 0.2 Å outwards. At a charge of −3, its 6 nearest O (at first 1.99 Å away) move by up to 0.3 Å outwards and 0.1 Å inwards, and two O have formed a bond of 1.54 Å. At a charge of −1, one O atom nearby moves 1.5 Å, and then has 2 O at 1.48 Å. At a charge of +1, one O atom nearby moves 1.9 Å, and then has 1 O at 1.50 Å, while one other O atom moves 1.5 Å, and 5 atoms have between them formed 3 O–O bonds of 1.45 to 1.50 Å. At a charge of +2, with three unpaired electrons and 87% of the atoms' spin on five O, one O atom nearby moves 1.6 Å, and then has 1 O at 1.30 Å, while one other O atom moves 1.4 Å, and 4 atoms have between them formed 2 O–O bonds of 1.30 to 1.35 Å. At a charge of −4 the defect has the localised hole. 55% of its orbital is on one O, with 23% in all on two more O nearby. The first O's bond to In, of 2.03 Å, lengthens by 0.11 Å, and its 4 bonds to Sr, of 2.43 to 2.68 Å, lengthen by between 0.00 and 0.15 Å. Farther out, one O at 2.93 Å moves most, by 0.51 Å.", "At a charge of −4 the defect can capture an electron from the conduction-band bottom, which frees 3.31 eV. The atoms then move, by 5.7 amu^½ Å in mass-weighted distance, and give 1.06 eV to phonons, so the emission peaks at 2.25 eV. Of that relaxation, 0.34 eV is the correction for the cell's size, mostly for the ions' polarisation beyond it. The motion and its forces are only those within the cell. By the forces that set off that motion, the phonons' mean energy is 51 meV, and so the Huang–Rhys factor is 21. That makes the band 0.55 eV wide at half its height in the cold, and 0.63 eV at 300 K. The two states' parabolas cross 1.2 eV up, which is the classical barrier to capture without light. Any error in HSE06's gap passes into these energies. Stiff modes rule the phonons' mean energy, and far softer ones the atoms' motion, so that Huang–Rhys factor can't be trusted. The electron is taken from its band's edge, though by this method it first traps itself in this crystal, by 0.34 eV, which would lower the zero-phonon line by as much. In our tests in GaN, this method's emission peaks were 0.15 to 0.9 eV too low.", "At a charge of +3 at least one starting structure didn't settle, or rearranged the whole cell, and is left out. At a charge of −3 or above, the vacancy's holes can bond the anions around it in many ways. So further starting structures brought those anions together, or moved one towards the empty site. The most promising new structures, if any, were also relaxed in r²SCAN, and count where it finds them clearly lower. A still lower one isn't ruled out. The spin isn't settled, since with one unpaired electron the charge of +2 lies only about 0.03 eV higher than with three. At a charge of −5 the correction for the cell's size is 3.6 eV. It takes the charge as a point, and hasn't been tested here at so high a charge, so what rests on that state is less sure than usual.", "By this method a hole also traps itself in the perfect crystal, by 0.60 eV, so no more than the rest of its depth binds it to the defect.", "O₂ is taken as no richer than at 1000 K and 1 bar, and all else is at 0 K. With the Fermi level less than 2.17 eV below the conduction-band bottom its energy is below zero, so it would form until it had pushed the Fermi level back.", "The size correction reaches 3.6 eV, so the energy at a charge of −3 and −5 is less sure. The charge −4 is stable by only 0.09 eV, which is within this method's error, so it may not be stable at all. Its structure at a charge of +3 isn't described here, and may differ by bonds that are broken or made. Each charge's spin was chosen at a k-point that splits degenerate levels, and in PBEsol unless another came close there, so a higher one may be the true one. Only the nearest neighbours are listed, so longer bonds may be left out. In such a compound of Ta, HSE06's gap may be too wide as well as too narrow, and the levels' depths err with it. The edges' error also passes into the formation energies of charged states, and of those with a shallow or localised carrier.", "Another form of this crystal is 4 meV per atom lower, so this one may be unstable to a distortion that this supercell can't hold."]}, "run_times": {"this_property": ["Our DFT code, r²SCAN single point (10 atoms, 4×4×4 k-mesh): 10 s on 4 vCPUs (AMD EPYC).", "Our DFT code, HSE06 single point with band energies (10 atoms, 48 k-points, bands at 4 k-points): 37 s on 16 vCPUs (AMD EPYC).", "Our DFT code, r²SCAN single point with band energies (10 atoms, 5×5×5 k-mesh, bands at 4 k-points): 11 s on 4 vCPUs (AMD EPYC).", "Our DFT code, r²SCAN DFPT Γ-point phonons, permittivity and Born charges with their ground state (10 atoms, 4×4×4 k-mesh, further k-points of its own for the field's response): 16 s on 16 vCPUs (AMD EPYC).", "pydefect, finite-size charge corrections, 97 runs: 1 to 5 s each on 4 vCPUs, summing to 4.6 min.", "Its runs, timed or not, include those on the perfect crystal, and any on an element, but not those behind its hull of competing phases."]}}